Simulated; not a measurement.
{"formula": "SrV0.5Nb0.5O3", "space_group": "Pm-3m", "property": "random alloy", "of": {"alloy": "SrV1-xNbxO3", "x": 0.5}, "method": {"name": "r²SCAN+U (U = 1 eV on V) on a special quasirandom cell of 80 atoms, at 0 K and without the entropy of mixing; the gap is HSE06's without spin–orbit coupling, from that cell's highest filled level to its lowest empty one", "program": "The DFT code, and icet 4.0 for the arrangement", "known_error": "In our tests on seven magnetic oxides of Ti or V, HSE06's gap was 0.9 to 2.2 eV wider than the measured one."}, "notes": ["The gap is that of one small arrangement, whose outermost levels may lie on a few atoms, so it can differ in a larger cell.", "HSE06 can hold up the moments of an open d shell, and open a false gap in a compound that is really a metal, or make a real gap far too wide.", "r²SCAN+U can choose the wrong magnetic order for an end member, or give one to a crystal that really has none.", "The distances are means over each shared site's 6 nearest atoms.", "The formation energy is relative to fcc Sr (ferromagnetic in r²SCAN, unlike the real metal; the moments lower that metal by about 8 meV per Sr atom), bcc Nb, V's fitted energy and O₂'s fitted energy."], "caution": "Some of these results are doubtful; see the notes after them.", "values": {"band_gap_eV": 1.29, "mixing_energy_meV_per_atom": -100.3, "interaction_parameter_eV_per_shared_site": -2.007, "formation_energy_eV_per_atom": -3.16, "net_spin_moment_μB_per_atom": 0.2, "mean_sizes_of_spin_moments_in_atomic_spheres_μB": {"V": 1.45}, "density_g_per_cm3": 5.52, "volume_Å3_per_atom": 12.49, "volume_above_vegards_law_percent": 2.0, "mean_nearest_neighbour_distances_Å": {"V–O": 2.01, "Nb–O": 1.99}}, "structure": {"cell": {"a": 3.967}, "sites": [["Sr", "1a", 0, 0, 0], [{"V": 0.5, "Nb": 0.5}, "1b", 0.5, 0.5, 0.5], ["O", "3c", 0, 0.5, 0.5]], "relaxed_in": "r²SCAN+U", "starting_structure": "one between the relaxed SrVO3 and SrNbO3, both begun in the structure of SrVO3, which is a measured one from the Crystallography Open Database"}, "ground_state": {"method": "r²SCAN+U", "program": "dft", "energy_above_hull_meV_per_atom": 17}, "notes_on_the_results": {"notes": ["By a learned potential, SrVO3 would distort in this structure and gain 10 meV per atom. Its energy and volume leave that out, while the alloy's cell was free to distort, so the mixing energy may be too low, and the departure from Vegard's law may be the distortion's.", "By a learned potential, SrNbO3 would distort in this structure and gain 7 meV per atom. Its energy and volume leave that out, while the alloy's cell was free to distort, so the mixing energy may be too low, and the departure from Vegard's law may be the distortion's.", "Among measured and predicted phases the hull is of Sr2NbVO6 (P2_1/c), and lies 117 meV per atom below the end members in this structure, from which the mixing energy is taken.", "The cell's spins were started in the ferromagnetic order that was found for SrVO3, with its ions' orbitals filled as in the end members. No other start was tried, so a lower state may exist, and a real alloy's spins may be disordered. The mixing energy is taken from each end member's own lowest state, which for SrNbO3 has no moments.", "A U can give moments to a compound with one d electron that really has none, as it does the metal SrVO₃, and VO₂, whose ions really pair. An end member here has similarly small moments, so the alloy's values may share that doubt.", "The structure is the supercell's average, in SrVO3's symmetry, and the atoms lie up to 0.41 Å from its sites. A learned potential took the relaxation's first steps, and DFT finished it.", "The crystal lies 17 meV per atom above another structure of this formula, one from Alexandria in space group P2_1/c. That structure has a formation energy of −3.176 eV per atom and 12.5 Å³ per atom, and is listed with 20 atoms in its primitive cell. On its own mesh of k-points, that structure's gap is 0.8 eV in r²SCAN+U (a full calculation may find another magnetic order, and a gap that differs by about 1 eV)."]}, "run_times": {"this_property": ["r²SCAN+U single point, 17 runs: from 3 s (5 atoms, 500 k-points, light settings) to 40 s (10 atoms, 810 k-points, spin-polarised) on 4 vCPUs, summing to 2.8 min.", "r²SCAN+U single point, 2 runs (20 atoms, spin-polarised): 10 s (256 k-points, light settings) and 18 s (512 k-points) on 16 vCPUs (AMD EPYC).", "r²SCAN+U search for the lowest filling of the orbitals, 3 runs (spin-polarised, light settings): from 1 s (5 atoms, 54 k-points) to 7.2 min (10 atoms, 32 k-points) on 4 vCPUs (Intel Xeon), summing to 7.5 min.", "r²SCAN+U relaxation, 2 runs (spin-polarised, 5 steps): 9 s (5 atoms, 686 k-points) and 21 s (10 atoms, 384 k-points) on 4 vCPUs (Intel Xeon 6975P-C).", "r²SCAN+U relaxation, 2 runs (spin-polarised): 29 s (10 atoms, 384 k-points, 5 steps) and 33 s (20 atoms, 512 k-points, 6 steps) on 16 vCPUs.", "r²SCAN+U single point, 5 runs (spin-polarised): from 4 s (5 atoms, 500 k-points, light settings) to 33 s (10 atoms, 72 k-points) on 4 vCPUs (Intel Xeon), summing to 92 s.", "r²SCAN+U relaxation (20 atoms, 196 k-points, spin-polarised, 6 steps): 50 s on 16 vCPUs (AMD EPYC).", "r²SCAN+U single point with band energies, 2 runs (5 atoms, 2,048 k-points, spin-polarised): 7 s (bands at 4 k-points) and 15 s (bands at 140 k-points) on 4 vCPUs (Intel Xeon).", "The learned potential PET-MAD, first guess at the structure, which DFT may not use (5 atoms): 14 s on 4 vCPUs (AMD EPYC).", "r²SCAN single point, 12 runs: from 5 s (5 atoms, 500 k-points, spin-polarised, light settings) to 10 s (10 atoms, 250 k-points, spin-polarised, light settings) on 4 vCPUs (AMD EPYC), summing to 83 s.", "r²SCAN relaxation (5 atoms, 9×9×9 k-mesh, 5 steps): 6 s on 4 vCPUs (AMD EPYC).", "r²SCAN single point with band energies (5 atoms, 1,372 k-points, bands at 140 k-points): 9 s on 4 vCPUs (AMD EPYC).", "The learned potential PET-OMat, relaxations of the shaken end members, with the choice of their supercell (80 atoms): 45 s on 4 vCPUs (Intel Xeon).", "icet and the learned potential PET-OMat, search for a special quasirandom structure, and its relaxation to start DFT from (80 atoms): 35 s on 4 vCPUs (Intel Xeon).", "r²SCAN+U relaxation (80 atoms, 48 k-points, spin-polarised, 7 steps): 19 min on 16 vCPUs (AMD EPYC).", "r²SCAN+U single point (80 atoms, 5×5×5 k-mesh, spin-polarised): 20 min on 16 vCPUs (AMD EPYC).", "r²SCAN+U single point with band energies, 2 runs (80 atoms, 5×5×5 k-mesh, spin-polarised): 28 min (bands at 119 k-points) and 32 min (bands at 52 k-points) on 16 vCPUs (AMD EPYC).", "HSE06 single point with band energies (80 atoms, 8 k-points, bands at 3 k-points, spin-polarised): 7.3 min on 32 vCPUs (AMD EPYC).", "Together these used 32 vCPU-hours.", "Its runs, timed or not, include those on its pure end members."]}}